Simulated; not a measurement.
{"formula": "RhCuSn4", "space_group": "I4_1/amd", "property": "relaxed structure and formation energy", "method": {"name": "r²SCAN", "program": "dft", "known_error": "On alloys and other crystals with few anions or none in our tests, it missed measured formation enthalpies by 0.05 eV per atom and volumes by 1.5% on average. Its competing phases and elements may have used any of our builds. Put on one zero, their energies agreed within 0.13 meV per atom in nine of ten, but about one magnetic run in fifty ended in another state."}, "notes": ["A learned potential took the relaxation's first steps, and DFT finished it. No distortion of lower symmetry was looked for, except any that an order of spins or orbitals brings, so the crystal may be unstable against one.", "The values with spin–orbit coupling rest on a further run, with no atom moved. All the others leave it out.", "The hull is built from a list of measured and predicted phases of these elements, in the same method. Most of those were relaxed by a learned potential and then loosely by DFT, which in a few left the potential's cell as it was.", "In our tests the cohesive energies of 22 transition metals missed by 0.4 eV per atom on average, and a compound carries its elements' errors in proportion.", "The states at the Fermi level are averaged over about 0.1 eV.", "The formation energy is relative to fcc Rh, fcc Cu and grey Sn.", "Our list of phases has no other structure of this formula, so none was compared.", "r²SCAN puts grey tin, the reference for Sn, about 0.1 eV per atom too far below white tin, the metal (against the real difference in Mehl et al., arXiv:2010.07168). So a metal's formation energy can be about 0.1 eV too high for each Sn atom, as our fit to measured intermetallics also finds, with a wide scatter. That changes its energy above the hull only where elemental Sn is a competing phase."], "structure": {"origin_choice": 2, "cell": {"a": 6.358, "c": 12.782}, "sites": [["Rh", "4a", 0, 0.75, 0.125], ["Cu", "4b", 0, 0.25, 0.375], ["Sn", "16f", 0.2511, 0, 0]], "relaxed_in": "r²SCAN", "before_relaxation": {"source": "a calculated one from the Alexandria database", "space_group": "Imma", "cell": {"a": 6.387, "b": 6.536, "c": 12.853}, "sites": [["Rh", "4e", 0, 0.25, 0.1233], ["Cu", "4e", 0, 0.25, 0.6258], ["Sn", "8f", 0.2513, 0, 0], ["Sn", "8g", 0.25, 0.0008, 0.25]]}}, "values": {"formation_energy_eV_per_atom": -0.171, "energy_above_hull_meV_per_atom": 33, "cohesive_energy_eV_per_atom": 3.9, "band_gap_eV": 0.0, "states_at_fermi_level_per_eV_per_atom": 0.33, "unenhanced_sommerfeld_coefficient_mJ_per_K2_per_mol_of_atoms": 0.78, "density_g_per_cm3": 8.24, "volume_Å3_per_atom": 21.53, "magnetic_order": "none", "formation_energy_with_spin_orbit_eV_per_atom": -0.166, "band_gap_with_spin_orbit_eV": 0.0, "states_at_fermi_level_with_spin_orbit_per_eV_per_atom": 0.34, "dimensions_of_bonding": 3, "is_polar": false, "nearest_neighbours_Å": {"Cu–Sn": 2.75, "Rh–Sn": 2.76}, "neighbours": {"Rh": "8 Sn at 2.76 Å [cube]", "Cu": "8 Sn at 2.75 Å [cube]", "Sn": "2 Cu at 2.75 Å, 2 Rh at 2.76 Å and 6 Sn at 3.17 to 3.20 Å"}, "lowest_mixture_of_other_formulas": [{"formula": "RhSn2", "space_group": "Fm-3m", "share_of_atoms": 0.5, "formation_energy_eV_per_atom": -0.407, "structure_is_by_analogy": true}, {"formula": "Sn", "share_of_atoms": 0.333}, {"formula": "Cu", "share_of_atoms": 0.167}], "energy_above_that_mixture_meV_per_atom": 33}, "notes_on_the_results": {"notes": ["The crystal's relaxation began in space group Imma with 12 atoms in the primitive cell, and ended within 0.03 Å of the higher symmetry of space group I4_1/amd.", "No lower state came from starting with parallel or opposed spins."]}, "run_times": {"relaxation_and_ground_state": ["The learned potential PET-MAD, first guess at the structure, which DFT may not use (12 atoms): 12 s on 4 vCPUs (AMD EPYC).", "r²SCAN single point, 6 runs (12 atoms): from 10 s (32 k-points, spin-polarised) to 35 s (128 k-points, spin-polarised, light settings) on 4 vCPUs (AMD EPYC), summing to 1.9 min.", "r²SCAN single point, 3 runs (24 atoms, 64 k-points, spin-polarised, light settings): 21 to 32 s each on 16 vCPUs (AMD EPYC), summing to 78 s.", "r²SCAN relaxation, 2 runs (12 atoms): 14 s (147 k-points, 6 steps) and 16 s (320 k-points, 4 steps) on 16 vCPUs (AMD EPYC).", "r²SCAN single point with band energies (12 atoms, 200 k-points, bands at 169 k-points): 19 s on 16 vCPUs (AMD EPYC).", "r²SCAN single point with density of states (12 atoms, 75 k-points, 600-point k-mesh for the density of states): 16 s on 16 vCPUs (AMD EPYC).", "r²SCAN+SOC single point with density of states (12 atoms, 75 k-points, 600-point k-mesh for the density of states): 36 s on 16 vCPUs (AMD EPYC).", "Together these used 56 vCPU-minutes."]}}